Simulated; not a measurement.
{"formula": "Y5MgGa4", "space_group": "P4/mmm", "property": "electric field gradients and quadrupole couplings", "method": {"name": "r²SCAN", "program": "dft", "known_error": "In our tests on 74 crystals, 83 quadrupole couplings of various elements lay typically 10% from the measured ones, and within 25% four times in five, though small ones can be far off."}, "notes": ["The gradients are for atoms at rest. Vzz is the tensor's principal value of largest size. A coupling is the size of eQVzz/h, for the isotope's tabulated quadrupole moment Q (Stone, IAEA, INDC(NDS)-0833, 2021). A site's number counts its element's sites in the structure's order."], "caution": "Some of these results are doubtful; see the notes after them.", "structure": {"cell": {"a": 3.604, "c": 18.156}, "sites": [["Y", "1a", 0, 0, 0], ["Y", "2g", 0, 0, 0.1944], ["Y", "2g", 0, 0, 0.388], ["Mg", "1d", 0.5, 0.5, 0.5], ["Ga", "2h", 0.5, 0.5, 0.0972], ["Ga", "2h", 0.5, 0.5, 0.2947]], "relaxed_in": "r²SCAN", "starting_structure": "a guess, made by putting other elements into a known structure and scaling its cell"}, "values": {"sites": {"Y1": {"Vzz_1e21_V_per_m2": -0.08, "asymmetry": 0.0}, "Y2": {"Vzz_1e21_V_per_m2": -0.12, "asymmetry": 0.0}, "Y3": {"Vzz_1e21_V_per_m2": 0.43, "asymmetry": 0.0}, "Mg": {"Vzz_1e21_V_per_m2": 1.04, "asymmetry": 0.0, "isotope": "25Mg", "quadrupole_coupling_size_MHz": 5.02, "highest_NQR_line_MHz": 1.51}, "Ga1": {"Vzz_1e21_V_per_m2": 0.27, "asymmetry": 0.0, "Vzz_axis": "along c", "isotope": "69Ga", "quadrupole_coupling_size_MHz": 1.13, "highest_NQR_line_MHz": 0.565}, "Ga2": {"Vzz_1e21_V_per_m2": -1.73, "asymmetry": 0.0, "Vzz_axis": "along c", "isotope": "69Ga", "quadrupole_coupling_size_MHz": 7.17, "highest_NQR_line_MHz": 3.58}}}, "ground_state": {"method": "r²SCAN", "program": "dft", "energy_above_hull_meV_per_atom": 109, "magnetic_order": "none"}, "notes_on_the_results": {"notes": ["By Löwdin's projections, Ga1's p orbital along the axis of Vzz holds 0.77 electrons, and the two across it 0.78 each on average; Ga2's p orbital along the axis of Vzz holds 0.88 electrons, and the two across it 0.78 each on average. These counts move charge from anions to cations, so they compare only between sites with like neighbours, and to about 0.03 electron. In our tests an imbalance of under 0.2 electron followed the gradient poorly.", "At Y1, Y2, Y3 and Mg, a coarser mesh of k-points may change the gradient by up to a quarter, or by 0.04 × 10²¹ V/m² where it is small."]}, "run_times": {"this_property": ["r²SCAN single point with electric field gradients (10 atoms, 1,734 k-points): 16 s on 16 vCPUs (AMD EPYC).", "r²SCAN single point with electric field gradients (10 atoms, 784 k-points): 32 s on 4 vCPUs (AMD EPYC).", "r²SCAN single point (10 atoms, 392 k-points): 26 s on 4 vCPUs (AMD EPYC).", "Together these used 8.1 vCPU-minutes."]}}